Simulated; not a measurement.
{"formula": "YSc2Rh", "space_group": "Pnma", "property": "a calculation that gave no result", "of": {"calculation": "magnetocrystalline anisotropy", "settings": {"functional": "r2SCAN", "self-consistent": false}}, "method": {"name": "magnetocrystalline anisotropy, for the crystal as relaxed in r²SCAN", "program": "dft"}, "caution": "The crystal's structure or ground state is in some doubt; see the notes after the results.", "structure": {"cell": {"a": 6.904, "b": 8.939, "c": 6.03}, "sites": [["Y", "4c", 0.0324, 0.25, 0.124], ["Sc", "8d", 0.1735, 0.0625, 0.6652], ["Rh", "4c", 0.3867, 0.25, 0.9196]], "relaxed_in": "r²SCAN", "starting_structure": "a calculated one from the Alexandria database"}, "ground_state": {"method": "r²SCAN", "program": "dft", "energy_above_hull_meV_per_atom": 23, "magnetic_order": "ferromagnetic"}, "notes_on_the_results": {"notes": ["The anisotropy is not settled, since the spins' response to spin–orbit coupling could not be solved.", "The remaining notes are on the crystal's structure and ground state.", "DFT often gives a metal weak moments that the real one lacks, so this one's may not be real."]}, "run_times": {"this_calculation": ["r²SCAN single point with force-theorem magnetic anisotropy, stopped by an error (16 atoms, 108 k-points, spin-polarised): 91 s on 16 vCPUs (AMD EPYC)."]}}